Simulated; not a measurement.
{"fragment": "MoBr3", "formula": "MoBr3", "covered_by": "Si*, 24 in the cell, or 17.7 a nm²", "face": "Mo₃Si(110)", "about": "Part of a network of reactions for the thermal atomic layer deposition of Mo3Si on itself. The slab was cut from the crystal at rev-vdW-DF2's lattice (a = 4.891 Å), and is 6.7 Å thick, with its lowest 44% of atoms held and Si outermost. In rev-vdW-DF2 it had the lowest surface energy of 15 endings of 5 low-index faces that aren't polar, each in its smallest cell, at chemical potentials midway between those of the film's equilibria with its two neighbouring solids. In rev-vdW-DF2's tests of this slab with Cl, CO and an adatom, a finer k-mesh than the energies' moved an energy of adsorption by up to 0.008 eV (0.5%), a wider cell (where the site was the same) by 0.005 eV (0.3%), and more held layers by 0.05 eV (3.1%), where the percentages are of those energies' mean size.", "method": "Plane-wave PAW DFT in our DFT code. rev-vdW-DF2 made the structures and vibrations, from starts that learned potentials proposed, and r²SCAN+rVV10, optB88-vdW and RPBE are single points on those structures. optB88-vdW is close kin to rev-vdW-DF2, so their agreement shows little. RPBE has no dispersion, so it binds large fragments too weakly, to the slab and to each other. A star marks what is adsorbed. Energies are electronic, with no zero-point energy unless they say so. PET-MAD ran with D3 dispersion. The slab is Mo48Si24, with its lowest 32 atoms held, in a cell of 1.35 nm² by 25 Å, with a dipole correction. Its k-mesh is 2×2 shifted for structures and 3×3 shifted for energies, which are extrapolated from a Gaussian smearing of 0.2 eV. Each energy had a search for lower electronic states. rev-vdW-DF2's also tested for a magnet, and the other methods have spin only where it found one. In a bond or a structure the slab's atoms are marked (s) and the layer's (l), and z is from the slab's highest atom under the layer alone. Atoms count as bonded within 1.22 times the sum of their covalent radii plus 0.1 Å, and hollows of different stacking aren't told apart. Wavenumbers are with the slab held still, so by the reduced mass the stretch of a bond to one of its atoms is too low, by up to about half where that atom is much the lighter. The layer is held still too, so the stretch of a heavy atom's bond to one of its light atoms can be several times too low. The layer serves as the surface. Its atoms stay near their places in the lowest arrangement found in which all touch the slab, and none of the slab's moves by over about 1.8 Å. Each energy is taken against that layer alone. Whatever the equation names is added to the whole layer. Whether such a layer would form, or last at a process's temperature, isn't tested here.", "the_layer_alone_in_rev-vdW-DF2": {"copies_by_their_bonds": {"Si to 1 Si": 7, "Si to 3 Mo and 2 Si": 5, "Si to 2 Mo and 2 Si": 4, "Si to 1 Mo": 3, "Si to 2 Mo and 1 Si": 2, "Si to 3 Mo and 1 Si": 2, "Si to 3 Mo and 3 Si": 1}, "contacts_of_bonding_length_between_copies": {"Si–Si": 40}}, "known_errors": ["Against 9 binding energies of H, O and small molecules on Ru, Rh and Ir, derived from measurements, the mean absolute error was 0.33 eV (29% of the mean size) in rev-vdW-DF2, 0.49 (43%) in r²SCAN+rVV10, 0.33 (29%) in optB88-vdW and 0.29 (25%) in RPBE. In rev-vdW-DF2, all of them were too strong. RPBE's error is mostly that of NH₃ and two alkanes, which it binds too weakly or not at all. In rev-vdW-DF2, 7 differences between them of over 0.2 eV (0.61 on average) were 25% off, and 100% had the right sign. So rev-vdW-DF2 missed our pass mark (0.2 eV and 25%, with differences under 50% off and 85% right in sign). Trends between faces are barely tested. No measured case had a halogen, a precursor or a large ligand, or was on Mo or a compound.", "In all 26 whole reactions that were checked against tabulated enthalpies (of metal halides, carbonyls and RuO₄), all four methods put the way from the gaseous precursor to the film too far uphill, by a mean 1.6 to 1.9 eV a molecule (47% to 57% of the mean size). Their spread doesn't show this error, and how it's shared among the steps is unknown.", "That check is of clean faces. Among spectators only two values were checked, water's binding among O on Ru and CO's barrier to burning among O on Rh (with 0.44 of a layer, against the measured 0.5), and the mean absolute error was 0.18 eV (20% of the mean size) in rev-vdW-DF2, 0.33 (37%) in r²SCAN+rVV10, 0.18 (21%) in optB88-vdW and 0.27 (30%) in RPBE. These are too few for a pass.", "A lower arrangement may exist. A fragment that is no step's reactant has seldom had such a start.", "Of 161 random states and tops on covered faces, a search twice as long from another seed found one lower by over 0.1 eV for 29 (18%), by 1.12 eV at most, and only a higher one for 25. It found one for 1 of the 2 that had none.", "In 14 random cases with no spin in the narrower cells, VASP's r²SCAN+rVV10 gave the saddles' heights over their two ends within 0.008 eV of this program's on average (1.0% of their mean size), and 0.04 eV at worst."], "search": "The learned potential PET-MAD relaxed 112 starts, and then 64 changes to the lowest. Another learned potential relaxed the lowest again, with more starts. DFT relaxed 4 of the proposed structures.", "reaction": "MoBr3(g) → MoBr3*", "its_energy_eV": {"covered": {"rev-vdW-DF2": -4.37, "r²SCAN+rVV10": -4.16, "optB88-vdW": -4.3, "RPBE": -2.8, "range": "1.57 eV, 40% of their mean size (0.21 eV without RPBE)", "signs": "agree"}, "clean": {"rev-vdW-DF2": -4.62, "r²SCAN+rVV10": -4.3, "optB88-vdW": -4.48, "RPBE": -2.78}}, "rise_from_the_clean_face_eV": {"rev-vdW-DF2": 0.26, "r²SCAN+rVV10": 0.13, "optB88-vdW": 0.18, "RPBE": -0.02, "range": "0.28 eV, 190% of their mean size (0.13 eV without RPBE)", "signs": "too near zero to tell"}, "in_rev-vdW-DF2": {"bonded": "Mo to 5 Si; Br to 1 Si (×2)", "bonded_on_the_clean_face": "Mo to 4 Mo and 2 Si; Br to 1 Mo (×2); Br to 1 Mo and 1 Si", "bonds_to_the_slab_Å": {"Mo1–Si(l)": [2.45, 2.45, 2.48, 2.54, 2.55], "Br3–Si(l)": [2.38], "Br4–Si(l)": [2.58]}, "own_bonds_Å": {"Mo1–Br2": 2.59, "Mo1–Br3": 2.92, "Mo1–Br4": 2.71}, "bader_charge_e": -0.96, "bader_charges_e": {"Mo1": 0.56, "Br2": -0.5, "Br3": -0.54, "Br4": -0.48}, "work_function_eV": {"the_layer_alone": 4.65, "with_it": 5.25}, "structure_Å": "Mo1 0.00 0.00 3.13; Br2 -2.29 0.58 4.20; Br3 1.06 2.09 4.88; Br4 0.49 -1.69 5.19; Si(l) -1.23 -1.69 1.87; Si(l) 1.47 0.07 1.07; Si(l) 0.24 2.40 2.67; Si(l) 2.03 -1.43 3.14; Si(l) -1.12 0.66 0.94"}, "doubts": ["Some of these results are doubtful; see the notes after them."], "notes_on_the_results": {"doubts": ["MoBr3* moves an atom of the slab or the layer by 1.16 Å, so it doesn't simply lie on the face as that was cut.", "In rev-vdW-DF2 1 of 4 starts of MoBr3* didn't stay as they were. The lowest of those became MoBr2* + Br*, 0.26 eV above the given state, which may be short-lived."]}, "run_times": ["a search for a fragment's layers with the learned potential PET-MAD (104 atoms): 2,033 s on 16 vCPUs (AMD EPYC).", "anneals by molecular dynamics, and relaxations with a learned potential, and not DFT (96 atoms): 96 s on one shared H100.", "relaxations with a learned potential, and not DFT, 2 runs (96 to 100 atoms): 3 to 15 s each on one shared H100.", "rev-vdW-DF2 relaxation of a slab in our DFT code, 9 runs (96 to 100 atoms): 100 to 804 s each on 16 vCPUs (AMD EPYC, Intel Xeon).", "rev-vdW-DF2 single point on a slab in our DFT code, with a search for lower electronic states, 4 runs (96 to 100 atoms): 51 to 782 s each on 16 vCPUs (AMD EPYC, Intel Xeon).", "a search for a fragment's poses with the learned potential PET-MAD (100 atoms): 1,058 s on 16 vCPUs (Intel Xeon).", "r²SCAN+rVV10 single point on a slab in our DFT code, with a search for lower electronic states, 2 runs (96 to 100 atoms): 175 to 280 s each on 16 vCPUs (AMD EPYC).", "optB88-vdW single point on a slab in our DFT code, with a search for lower electronic states, 2 runs (96 to 100 atoms): 54 to 88 s each on 16 vCPUs (AMD EPYC).", "RPBE single point on a slab in our DFT code, with a search for lower electronic states, 2 runs (96 to 100 atoms): 63 to 134 s each on 16 vCPUs (Intel Xeon).", "rev-vdW-DF2 force constants of an adsorbate by finite differences in our DFT code (100 atoms): 423 s on 16 vCPUs (AMD EPYC)."]}